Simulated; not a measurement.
{"formula": "Na2Gd2MgSi4O12F2", "space_group": "P2_1/c", "property": "shifts of the vibrations at Γ with pressure", "method": {"name": "harmonic modes at Γ, from force constants by displacements in r²SCAN, in cells with 2% less and more volume, with the shape and atoms relaxed, in the same magnetic order", "program": "The DFT code, with our own scripts for the modes and their slopes", "known_error": "We haven't tested a magnet's slopes against measurement, but in 14 insulators without moments, half of 62 measured slopes, all under 10 cm⁻¹ per GPa, were met within 0.4."}, "notes": ["A Grüneisen parameter is −d ln ν/d ln V, and a slope is that times the frequency over the bulk modulus, both at zero pressure and 0 K.", "In our tests, two codes' Grüneisen parameters differed by up to 0.15 for lines above 170 cm⁻¹, and mostly by up to 0.4 for those from 90 to 150, and none under 90 was compared. For a line near 90 cm⁻¹ that pressure softens fast, they were −5.9 and −4.4.", "Polar modes are taken at their transverse frequencies.", "The cell's angles change too, so the axes' changes needn't add up to the volume's.", "The remaining notes are on the crystal's structure and ground state.", "The gap in r²SCAN is typically 20 to 30% too narrow, by our tests.", "r²SCAN can choose the wrong magnetic order, or give one to a crystal that really has none."], "caution": "The crystal's structure or ground state is in some doubt; see the notes after the results.", "values": {"highest_mode_slope_cm-1_per_GPa": 5.9, "highest_mode_gruneisen_parameter": 0.52, "least_gruneisen_parameter_of_modes_from_50_cm-1": 0.2, "modes": [{"frequency_cm-1": 57, "symmetry": "Au", "allowed_in": "infrared", "gruneisen_parameter": 0.9, "slope_cm-1_per_GPa": 0.5, "kinetic_energy_and_motion": "Gd 53%, O 24%"}, {"frequency_cm-1": 69, "symmetry": "Bu", "allowed_in": "infrared", "gruneisen_parameter": 1.1, "slope_cm-1_per_GPa": 0.8, "kinetic_energy_and_motion": "Gd 76%"}, {"frequency_cm-1": 75, "symmetry": "Ag", "allowed_in": "Raman", "gruneisen_parameter": 2.3, "slope_cm-1_per_GPa": 1.7, "kinetic_energy_and_motion": "Na 53%, Gd 28%"}, {"frequency_cm-1": 83, "symmetry": "Bg", "allowed_in": "Raman", "gruneisen_parameter": 1.0, "slope_cm-1_per_GPa": 0.9, "kinetic_energy_and_motion": "O 48%, Na 29%"}, {"frequency_cm-1": 84, "symmetry": "Au", "allowed_in": "infrared", "gruneisen_parameter": 2.5, "slope_cm-1_per_GPa": 2.1, "kinetic_energy_and_motion": "Na 75%, Gd 16%"}, {"frequency_cm-1": 93, "symmetry": "Ag", "allowed_in": "Raman", "gruneisen_parameter": 0.2, "slope_cm-1_per_GPa": 0.2, "kinetic_energy_and_motion": "Gd 35%, Na 35%, O 26%"}, {"frequency_cm-1": 96, "symmetry": "Bu", "allowed_in": "infrared", "gruneisen_parameter": 0.9, "slope_cm-1_per_GPa": 0.9, "kinetic_energy_and_motion": "O 49%, Na 28%"}, {"frequency_cm-1": 104, "symmetry": "Bg", "allowed_in": "Raman", "gruneisen_parameter": 2.1, "slope_cm-1_per_GPa": 2.2, "kinetic_energy_and_motion": "Na 46%, Gd 45%"}, {"frequency_cm-1": 106, "symmetry": "Bu", "allowed_in": "infrared", "gruneisen_parameter": 2.0, "slope_cm-1_per_GPa": 2.2, "kinetic_energy_and_motion": "Na 63%, O 32%"}, {"frequency_cm-1": 108, "symmetry": "Ag", "allowed_in": "Raman", "gruneisen_parameter": 1.2, "slope_cm-1_per_GPa": 1.4, "kinetic_energy_and_motion": "Gd 53%, O 25%"}, {"frequency_cm-1": 115, "symmetry": "Bg", "allowed_in": "Raman", "gruneisen_parameter": 1.1, "slope_cm-1_per_GPa": 1.3, "kinetic_energy_and_motion": "Gd 76%"}, {"frequency_cm-1": 118, "symmetry": "Au", "allowed_in": "infrared", "gruneisen_parameter": 1.1, "slope_cm-1_per_GPa": 1.4, "kinetic_energy_and_motion": "Gd 74%"}, {"frequency_cm-1": 125, "symmetry": "Ag", "allowed_in": "Raman", "gruneisen_parameter": 0.4, "slope_cm-1_per_GPa": 0.6, "kinetic_energy_and_motion": "O 46%, Gd 39%"}, {"frequency_cm-1": 127, "symmetry": "Bg", "allowed_in": "Raman", "gruneisen_parameter": 1.0, "slope_cm-1_per_GPa": 1.3, "kinetic_energy_and_motion": "Na 35%, O 30%, Gd 28%"}, {"frequency_cm-1": 136, "symmetry": "Au", "allowed_in": "infrared", "gruneisen_parameter": 1.9, "slope_cm-1_per_GPa": 2.7, "kinetic_energy_and_motion": "O 32%, Gd 30%, Si 17%"}, {"frequency_cm-1": 136, "symmetry": "Bg", "allowed_in": "Raman", "gruneisen_parameter": 0.5, "slope_cm-1_per_GPa": 0.7, "kinetic_energy_and_motion": "O 50%, Gd 23%"}, {"frequency_cm-1": 141, "symmetry": "Au", "allowed_in": "infrared", "gruneisen_parameter": 3.1, "slope_cm-1_per_GPa": 4.5, "kinetic_energy_and_motion": "Na 85%"}, {"frequency_cm-1": 142, "symmetry": "Ag", "allowed_in": "Raman", "gruneisen_parameter": 2.2, "slope_cm-1_per_GPa": 3.2, "kinetic_energy_and_motion": "Na 68%, O 20%"}, {"frequency_cm-1": 148, "symmetry": "Bu", "allowed_in": "infrared", "gruneisen_parameter": 1.7, "slope_cm-1_per_GPa": 2.6, "kinetic_energy_and_motion": "Na 64%, O 20%"}, {"frequency_cm-1": 149, "symmetry": "Ag", "allowed_in": "Raman", "gruneisen_parameter": 1.7, "slope_cm-1_per_GPa": 2.7, "kinetic_energy_and_motion": "Na 32%, O 31%, Gd 21%"}, {"frequency_cm-1": 157, "symmetry": "Bg", "allowed_in": "Raman", "gruneisen_parameter": 0.9, "slope_cm-1_per_GPa": 1.5, "kinetic_energy_and_motion": "Gd 55%, O 25%"}, {"frequency_cm-1": 161, "symmetry": "Bg", "allowed_in": "Raman", "gruneisen_parameter": 2.6, "slope_cm-1_per_GPa": 4.3, "kinetic_energy_and_motion": "Na 59%, O 22%"}, {"frequency_cm-1": 162, "symmetry": "Bu", "allowed_in": "infrared", "gruneisen_parameter": 0.9, "slope_cm-1_per_GPa": 1.4, "kinetic_energy_and_motion": "O 33%, Gd 29%, Mg 16%"}, {"frequency_cm-1": 164, "symmetry": "Ag", "allowed_in": "Raman", "gruneisen_parameter": 2.0, "slope_cm-1_per_GPa": 3.3, "kinetic_energy_and_motion": "Gd 67%, O 19%"}, {"frequency_cm-1": 172, "symmetry": "Bu", "allowed_in": "infrared", "gruneisen_parameter": 2.12, "slope_cm-1_per_GPa": 3.8, "kinetic_energy_and_motion": "O 44%, Si 19%, Gd 16%"}, {"frequency_cm-1": 176, "symmetry": "Au", "allowed_in": "infrared", "gruneisen_parameter": 0.78, "slope_cm-1_per_GPa": 1.4, "kinetic_energy_and_motion": "O 51%, Gd 25%"}, {"frequency_cm-1": 194, "symmetry": "Au", "allowed_in": "infrared", "gruneisen_parameter": 1.1, "slope_cm-1_per_GPa": 2.2, "kinetic_energy_and_motion": "O 46%, Mg 22%, Si 16%"}, {"frequency_cm-1": 197, "symmetry": "Ag", "allowed_in": "Raman", "gruneisen_parameter": 1.7, "slope_cm-1_per_GPa": 3.5, "kinetic_energy_and_motion": "O 58%, Si 15%"}, {"frequency_cm-1": 198, "symmetry": "Bg", "allowed_in": "Raman", "gruneisen_parameter": 1.15, "slope_cm-1_per_GPa": 2.4, "kinetic_energy_and_motion": "O 63%, Si 17%"}, {"frequency_cm-1": 201, "symmetry": "Bu", "allowed_in": "infrared", "gruneisen_parameter": 1.95, "slope_cm-1_per_GPa": 4.0, "kinetic_energy_and_motion": "Na 27%, O 24%, Gd 22%"}, {"frequency_cm-1": 202, "symmetry": "Au", "allowed_in": "infrared", "gruneisen_parameter": 1.77, "slope_cm-1_per_GPa": 3.7, "kinetic_energy_and_motion": "Na 52%, O 22%"}, {"frequency_cm-1": 213, "symmetry": "Au", "allowed_in": "infrared", "gruneisen_parameter": 1.04, "slope_cm-1_per_GPa": 2.3, "kinetic_energy_and_motion": "O 62%, Si 16%"}, {"frequency_cm-1": 214, "symmetry": "Ag", "allowed_in": "Raman", "gruneisen_parameter": 2.07, "slope_cm-1_per_GPa": 4.6, "kinetic_energy_and_motion": "Na 61%, O 26%"}, {"frequency_cm-1": 217, "symmetry": "Bg", "allowed_in": "Raman", "gruneisen_parameter": 1.27, "slope_cm-1_per_GPa": 2.8, "kinetic_energy_and_motion": "O 63%, Si 27%"}, {"frequency_cm-1": 217, "symmetry": "Au", "allowed_in": "infrared", "gruneisen_parameter": 1.65, "slope_cm-1_per_GPa": 3.7, "kinetic_energy_and_motion": "O 61%"}, {"frequency_cm-1": 221, "symmetry": "Bg", "allowed_in": "Raman", "gruneisen_parameter": 1.05, "slope_cm-1_per_GPa": 2.4, "kinetic_energy_and_motion": "O 42%, F 27%, Na 15%"}, {"frequency_cm-1": 221, "symmetry": "Bu", "allowed_in": "infrared", "gruneisen_parameter": 0.76, "slope_cm-1_per_GPa": 1.7, "kinetic_energy_and_motion": "O 38%, F 17%"}, {"frequency_cm-1": 224, "symmetry": "Au", "allowed_in": "infrared", "gruneisen_parameter": 1.4, "slope_cm-1_per_GPa": 3.2, "kinetic_energy_and_motion": "F 64%"}, {"frequency_cm-1": 225, "symmetry": "Ag", "allowed_in": "Raman", "gruneisen_parameter": 1.41, "slope_cm-1_per_GPa": 3.3, "kinetic_energy_and_motion": "O 64%, Si 16%"}, {"frequency_cm-1": 228, "symmetry": "Ag", "allowed_in": "Raman", "gruneisen_parameter": 1.22, "slope_cm-1_per_GPa": 2.9, "kinetic_energy_and_motion": "F 45%, O 31%"}, {"frequency_cm-1": 229, "symmetry": "Bu", "allowed_in": "infrared", "gruneisen_parameter": 1.39, "slope_cm-1_per_GPa": 3.3, "kinetic_energy_and_motion": "F 67%, O 15%"}, {"frequency_cm-1": 231, "symmetry": "Bu", "allowed_in": "infrared", "gruneisen_parameter": 1.26, "slope_cm-1_per_GPa": 3.0, "kinetic_energy_and_motion": "O 50%, Na 23%"}, {"frequency_cm-1": 234, "symmetry": "Bg", "allowed_in": "Raman", "gruneisen_parameter": 2.15, "slope_cm-1_per_GPa": 5.2, "kinetic_energy_and_motion": "Na 56%, F 18%"}, {"frequency_cm-1": 241, "symmetry": "Au", "allowed_in": "infrared", "gruneisen_parameter": 0.87, "slope_cm-1_per_GPa": 2.2, "kinetic_energy_and_motion": "O 42%, F 24%, Si 17%"}, {"frequency_cm-1": 242, "symmetry": "Bg", "allowed_in": "Raman", "gruneisen_parameter": 1.4, "slope_cm-1_per_GPa": 3.5, "kinetic_energy_and_motion": "F 44%, O 32%, Si 21%"}, {"frequency_cm-1": 246, "symmetry": "Bu", "allowed_in": "infrared", "gruneisen_parameter": 1.42, "slope_cm-1_per_GPa": 3.6, "kinetic_energy_and_motion": "O 31%, F 30%, Na 25%"}, {"frequency_cm-1": 246, "symmetry": "Ag", "allowed_in": "Raman", "gruneisen_parameter": 1.81, "slope_cm-1_per_GPa": 4.6, "kinetic_energy_and_motion": "O 44%, Si 22%"}, {"frequency_cm-1": 254, "symmetry": "Au", "allowed_in": "infrared", "gruneisen_parameter": 1.54, "slope_cm-1_per_GPa": 4.0, "kinetic_energy_and_motion": "O 47%, F 32%"}, {"frequency_cm-1": 261, "symmetry": "Bu", "allowed_in": "infrared", "gruneisen_parameter": 1.81, "slope_cm-1_per_GPa": 4.9, "kinetic_energy_and_motion": "O 46%, F 23%, Si 19%"}, {"frequency_cm-1": 264, "symmetry": "Ag", "allowed_in": "Raman", "gruneisen_parameter": 0.83, "slope_cm-1_per_GPa": 2.3, "kinetic_energy_and_motion": "O 62%, F 29%"}, {"frequency_cm-1": 265, "symmetry": "Au", "allowed_in": "infrared", "gruneisen_parameter": 1.07, "slope_cm-1_per_GPa": 2.9, "kinetic_energy_and_motion": "O 51%, F 20%"}, {"frequency_cm-1": 282, "symmetry": "Bg", "allowed_in": "Raman", "gruneisen_parameter": 1.58, "slope_cm-1_per_GPa": 4.6, "kinetic_energy_and_motion": "O 67%"}, {"frequency_cm-1": 297, "symmetry": "Au", "allowed_in": "infrared", "gruneisen_parameter": 0.68, "slope_cm-1_per_GPa": 2.1, "kinetic_energy_and_motion": "O 50%, F 18%, Mg 18%"}, {"frequency_cm-1": 298, "symmetry": "Bu", "allowed_in": "infrared", "gruneisen_parameter": 0.96, "slope_cm-1_per_GPa": 2.9, "kinetic_energy_and_motion": "O 35%, F 25%, Mg 21%"}, {"frequency_cm-1": 300, "symmetry": "Bu", "allowed_in": "infrared", "gruneisen_parameter": 0.59, "slope_cm-1_per_GPa": 1.8, "kinetic_energy_and_motion": "O 65%, Mg 22%"}, {"frequency_cm-1": 303, "symmetry": "Bg", "allowed_in": "Raman", "gruneisen_parameter": 0.89, "slope_cm-1_per_GPa": 2.8, "kinetic_energy_and_motion": "O 80%, Si 15%"}, {"frequency_cm-1": 304, "symmetry": "Ag", "allowed_in": "Raman", "gruneisen_parameter": 0.95, "slope_cm-1_per_GPa": 3.0, "kinetic_energy_and_motion": "O 81%"}, {"frequency_cm-1": 316, "symmetry": "Au", "allowed_in": "infrared", "gruneisen_parameter": 0.98, "slope_cm-1_per_GPa": 3.2, "kinetic_energy_and_motion": "O 56%, F 18%"}, {"frequency_cm-1": 320, "symmetry": "Bu", "allowed_in": "infrared", "gruneisen_parameter": 0.71, "slope_cm-1_per_GPa": 2.3, "kinetic_energy_and_motion": "O 65%, Mg 17%"}, {"frequency_cm-1": 322, "symmetry": "Bg", "allowed_in": "Raman", "gruneisen_parameter": 0.57, "slope_cm-1_per_GPa": 1.9, "kinetic_energy_and_motion": "O 82%, F 16%"}, {"frequency_cm-1": 322, "symmetry": "Ag", "allowed_in": "Raman", "gruneisen_parameter": 0.91, "slope_cm-1_per_GPa": 3.0, "kinetic_energy_and_motion": "O 59%, F 34%"}, {"frequency_cm-1": 323, "symmetry": "Bu", "allowed_in": "infrared", "gruneisen_parameter": 1.27, "slope_cm-1_per_GPa": 4.2, "kinetic_energy_and_motion": "Mg 40%, O 28%, F 21%"}, {"frequency_cm-1": 328, "symmetry": "Au", "allowed_in": "infrared", "gruneisen_parameter": 1.12, "slope_cm-1_per_GPa": 3.8, "kinetic_energy_and_motion": "Mg 47%, O 29%, F 16%"}, {"frequency_cm-1": 339, "symmetry": "Bg", "allowed_in": "Raman", "gruneisen_parameter": 1.01, "slope_cm-1_per_GPa": 3.5, "kinetic_energy_and_motion": "F 73%, O 18%"}, {"frequency_cm-1": 343, "symmetry": "Ag", "allowed_in": "Raman", "gruneisen_parameter": 0.78, "slope_cm-1_per_GPa": 2.7, "kinetic_energy_and_motion": "F 82%, O 16%"}, {"frequency_cm-1": 346, "symmetry": "Bg", "allowed_in": "Raman", "gruneisen_parameter": 0.84, "slope_cm-1_per_GPa": 3.0, "kinetic_energy_and_motion": "O 61%, F 20%"}, {"frequency_cm-1": 355, "symmetry": "Bg", "allowed_in": "Raman", "gruneisen_parameter": 0.78, "slope_cm-1_per_GPa": 2.9, "kinetic_energy_and_motion": "F 68%, O 24%"}, {"frequency_cm-1": 358, "symmetry": "Ag", "allowed_in": "Raman", "gruneisen_parameter": 0.44, "slope_cm-1_per_GPa": 1.6, "kinetic_energy_and_motion": "O 72%"}, {"frequency_cm-1": 359, "symmetry": "Bu", "allowed_in": "infrared", "gruneisen_parameter": 0.42, "slope_cm-1_per_GPa": 1.5, "kinetic_energy_and_motion": "O 69%"}, {"frequency_cm-1": 365, "symmetry": "Au", "allowed_in": "infrared", "gruneisen_parameter": 0.58, "slope_cm-1_per_GPa": 2.2, "kinetic_energy_and_motion": "O 80%"}, {"frequency_cm-1": 366, "symmetry": "Ag", "allowed_in": "Raman", "gruneisen_parameter": 0.8, "slope_cm-1_per_GPa": 3.0, "kinetic_energy_and_motion": "F 48%, O 43%"}, {"frequency_cm-1": 379, "symmetry": "Bu", "allowed_in": "infrared", "gruneisen_parameter": 1.1, "slope_cm-1_per_GPa": 4.3, "kinetic_energy_and_motion": "O 52%, Mg 30%"}, {"frequency_cm-1": 389, "symmetry": "Au", "allowed_in": "infrared", "gruneisen_parameter": 0.38, "slope_cm-1_per_GPa": 1.5, "kinetic_energy_and_motion": "O 57%, Si 23%, Mg 15%"}, {"frequency_cm-1": 397, "symmetry": "Au", "allowed_in": "infrared", "gruneisen_parameter": 0.76, "slope_cm-1_per_GPa": 3.1, "kinetic_energy_and_motion": "O 54%, Mg 21%, Si 17%"}, {"frequency_cm-1": 397, "symmetry": "Ag", "allowed_in": "Raman", "gruneisen_parameter": 0.91, "slope_cm-1_per_GPa": 3.7, "kinetic_energy_and_motion": "O 88%"}, {"frequency_cm-1": 401, "symmetry": "Bg", "allowed_in": "Raman", "gruneisen_parameter": 0.61, "slope_cm-1_per_GPa": 2.5, "kinetic_energy_and_motion": "O 81%, Si 17%"}, {"frequency_cm-1": 407, "symmetry": "Bu", "allowed_in": "infrared", "gruneisen_parameter": 0.74, "slope_cm-1_per_GPa": 3.1, "kinetic_energy_and_motion": "O 69%, Si 21%"}, {"frequency_cm-1": 413, "symmetry": "Ag", "allowed_in": "Raman", "gruneisen_parameter": 0.31, "slope_cm-1_per_GPa": 1.3, "kinetic_energy_and_motion": "O 66%, Si 29%"}, {"frequency_cm-1": 420, "symmetry": "Bg", "allowed_in": "Raman", "gruneisen_parameter": 0.68, "slope_cm-1_per_GPa": 3.0, "kinetic_energy_and_motion": "O 75%, Si 18%"}, {"frequency_cm-1": 422, "symmetry": "Ag", "allowed_in": "Raman", "gruneisen_parameter": 0.78, "slope_cm-1_per_GPa": 3.4, "kinetic_energy_and_motion": "O 86%"}, {"frequency_cm-1": 432, "symmetry": "Bu", "allowed_in": "infrared", "gruneisen_parameter": 0.77, "slope_cm-1_per_GPa": 3.4, "kinetic_energy_and_motion": "O 65%, Si 27%"}, {"frequency_cm-1": 436, "symmetry": "Au", "allowed_in": "infrared", "gruneisen_parameter": 1.04, "slope_cm-1_per_GPa": 4.7, "kinetic_energy_and_motion": "O 73%"}, {"frequency_cm-1": 442, "symmetry": "Bu", "allowed_in": "infrared", "gruneisen_parameter": 1.12, "slope_cm-1_per_GPa": 5.1, "kinetic_energy_and_motion": "O 75%"}, {"frequency_cm-1": 454, "symmetry": "Au", "allowed_in": "infrared", "gruneisen_parameter": 0.95, "slope_cm-1_per_GPa": 4.5, "kinetic_energy_and_motion": "O 74%"}, {"frequency_cm-1": 466, "symmetry": "Ag", "allowed_in": "Raman", "gruneisen_parameter": 0.51, "slope_cm-1_per_GPa": 2.5, "kinetic_energy_and_motion": "O 81%, Si 15%"}, {"frequency_cm-1": 467, "symmetry": "Au", "allowed_in": "infrared", "gruneisen_parameter": 1.02, "slope_cm-1_per_GPa": 4.9, "kinetic_energy_and_motion": "O 65%, Mg 19%"}, {"frequency_cm-1": 467, "symmetry": "Bu", "allowed_in": "infrared", "gruneisen_parameter": 0.65, "slope_cm-1_per_GPa": 3.1, "kinetic_energy_and_motion": "O 67%"}, {"frequency_cm-1": 475, "symmetry": "Bg", "allowed_in": "Raman", "gruneisen_parameter": 0.73, "slope_cm-1_per_GPa": 3.5, "kinetic_energy_and_motion": "O 75%, Si 17%"}, {"frequency_cm-1": 475, "symmetry": "Bu", "allowed_in": "infrared", "gruneisen_parameter": 0.85, "slope_cm-1_per_GPa": 4.2, "kinetic_energy_and_motion": "Mg 52%, F 24%, O 21%"}, {"frequency_cm-1": 478, "symmetry": "Bg", "allowed_in": "Raman", "gruneisen_parameter": 0.54, "slope_cm-1_per_GPa": 2.7, "kinetic_energy_and_motion": "O 78%, Si 19%"}, {"frequency_cm-1": 479, "symmetry": "Ag", "allowed_in": "Raman", "gruneisen_parameter": 0.55, "slope_cm-1_per_GPa": 2.7, "kinetic_energy_and_motion": "O 67%, Si 28%"}, {"frequency_cm-1": 480, "symmetry": "Au", "allowed_in": "infrared", "gruneisen_parameter": 0.68, "slope_cm-1_per_GPa": 3.4, "kinetic_energy_and_motion": "O 41%, Mg 26%, Si 19%"}, {"frequency_cm-1": 493, "symmetry": "Bg", "allowed_in": "Raman", "gruneisen_parameter": 0.43, "slope_cm-1_per_GPa": 2.2, "kinetic_energy_and_motion": "O 83%, Si 16%"}, {"frequency_cm-1": 494, "symmetry": "Bu", "allowed_in": "infrared", "gruneisen_parameter": 0.47, "slope_cm-1_per_GPa": 2.4, "kinetic_energy_and_motion": "O 72%, Si 26%"}, {"frequency_cm-1": 495, "symmetry": "Au", "allowed_in": "infrared", "gruneisen_parameter": 0.76, "slope_cm-1_per_GPa": 3.9, "kinetic_energy_and_motion": "O 51%, Mg 25%"}, {"frequency_cm-1": 529, "symmetry": "Ag", "allowed_in": "Raman", "gruneisen_parameter": 0.4, "slope_cm-1_per_GPa": 2.2, "kinetic_energy_and_motion": "O 78%, Si 20%"}, {"frequency_cm-1": 531, "symmetry": "Bu", "allowed_in": "infrared", "gruneisen_parameter": 0.72, "slope_cm-1_per_GPa": 3.9, "kinetic_energy_and_motion": "O 80%"}, {"frequency_cm-1": 535, "symmetry": "Bg", "allowed_in": "Raman", "gruneisen_parameter": 0.38, "slope_cm-1_per_GPa": 2.1, "kinetic_energy_and_motion": "O 84%"}, {"frequency_cm-1": 542, "symmetry": "Au", "allowed_in": "infrared", "gruneisen_parameter": 0.43, "slope_cm-1_per_GPa": 2.4, "kinetic_energy_and_motion": "O 74%, Si 23%"}, {"frequency_cm-1": 552, "symmetry": "Ag", "allowed_in": "Raman", "gruneisen_parameter": 0.42, "slope_cm-1_per_GPa": 2.4, "kinetic_energy_and_motion": "O 80%, Si 19%"}, {"frequency_cm-1": 556, "symmetry": "Au", "allowed_in": "infrared", "gruneisen_parameter": 0.51, "slope_cm-1_per_GPa": 2.9, "kinetic_energy_and_motion": "O 83%"}, {"frequency_cm-1": 561, "symmetry": "Bg", "allowed_in": "Raman", "gruneisen_parameter": 0.34, "slope_cm-1_per_GPa": 1.9, "kinetic_energy_and_motion": "O 82%, Si 17%"}, {"frequency_cm-1": 567, "symmetry": "Bu", "allowed_in": "infrared", "gruneisen_parameter": 0.41, "slope_cm-1_per_GPa": 2.4, "kinetic_energy_and_motion": "O 82%"}, {"frequency_cm-1": 646, "symmetry": "Au", "allowed_in": "infrared", "gruneisen_parameter": 0.55, "slope_cm-1_per_GPa": 3.6, "kinetic_energy_and_motion": "O 69%, Si 30%"}, {"frequency_cm-1": 650, "symmetry": "Ag", "allowed_in": "Raman", "gruneisen_parameter": 0.53, "slope_cm-1_per_GPa": 3.5, "kinetic_energy_and_motion": "O 69%, Si 31%"}, {"frequency_cm-1": 668, "symmetry": "Bu", "allowed_in": "infrared", "gruneisen_parameter": 0.68, "slope_cm-1_per_GPa": 4.7, "kinetic_energy_and_motion": "Si 52%, O 47%"}, {"frequency_cm-1": 674, "symmetry": "Bg", "allowed_in": "Raman", "gruneisen_parameter": 0.69, "slope_cm-1_per_GPa": 4.8, "kinetic_energy_and_motion": "Si 54%, O 45%"}, {"frequency_cm-1": 716, "symmetry": "Bg", "allowed_in": "Raman", "gruneisen_parameter": 0.43, "slope_cm-1_per_GPa": 3.2, "kinetic_energy_and_motion": "O 60%, Si 39%"}, {"frequency_cm-1": 717, "symmetry": "Bu", "allowed_in": "infrared", "gruneisen_parameter": 0.45, "slope_cm-1_per_GPa": 3.3, "kinetic_energy_and_motion": "O 61%, Si 38%"}, {"frequency_cm-1": 749, "symmetry": "Au", "allowed_in": "infrared", "gruneisen_parameter": 0.48, "slope_cm-1_per_GPa": 3.7, "kinetic_energy_and_motion": "Si 73%, O 26%; stretches Si–O"}, {"frequency_cm-1": 751, "symmetry": "Ag", "allowed_in": "Raman", "gruneisen_parameter": 0.48, "slope_cm-1_per_GPa": 3.7, "kinetic_energy_and_motion": "Si 74%, O 26%; stretches Si–O"}, {"frequency_cm-1": 888, "symmetry": "Ag", "allowed_in": "Raman", "gruneisen_parameter": 0.65, "slope_cm-1_per_GPa": 6.0, "kinetic_energy_and_motion": "O 81%, Si 19%; stretches Si–O"}, {"frequency_cm-1": 891, "symmetry": "Au", "allowed_in": "infrared", "gruneisen_parameter": 0.56, "slope_cm-1_per_GPa": 5.2, "kinetic_energy_and_motion": "O 84%, Si 16%; stretches Si–O"}, {"frequency_cm-1": 894, "symmetry": "Ag", "allowed_in": "Raman", "gruneisen_parameter": 0.3, "slope_cm-1_per_GPa": 2.7, "kinetic_energy_and_motion": "O 80%, Si 20%; stretches Si–O"}, {"frequency_cm-1": 895, "symmetry": "Au", "allowed_in": "infrared", "gruneisen_parameter": 0.36, "slope_cm-1_per_GPa": 3.3, "kinetic_energy_and_motion": "O 76%, Si 24%; stretches Si–O"}, {"frequency_cm-1": 900, "symmetry": "Bu", "allowed_in": "infrared", "gruneisen_parameter": 0.63, "slope_cm-1_per_GPa": 5.8, "kinetic_energy_and_motion": "O 62%, Si 37%; stretches Si–O"}, {"frequency_cm-1": 908, "symmetry": "Bg", "allowed_in": "Raman", "gruneisen_parameter": 0.46, "slope_cm-1_per_GPa": 4.3, "kinetic_energy_and_motion": "O 66%, Si 34%; stretches Si–O"}, {"frequency_cm-1": 924, "symmetry": "Bu", "allowed_in": "infrared", "gruneisen_parameter": 0.48, "slope_cm-1_per_GPa": 4.6, "kinetic_energy_and_motion": "O 68%, Si 32%; stretches Si–O"}, {"frequency_cm-1": 944, "symmetry": "Bg", "allowed_in": "Raman", "gruneisen_parameter": 0.68, "slope_cm-1_per_GPa": 6.6, "kinetic_energy_and_motion": "O 67%, Si 33%; stretches Si–O"}, {"frequency_cm-1": 949, "symmetry": "Au", "allowed_in": "infrared", "gruneisen_parameter": 0.66, "slope_cm-1_per_GPa": 6.5, "kinetic_energy_and_motion": "O 61%, Si 39%; stretches Si–O"}, {"frequency_cm-1": 956, "symmetry": "Ag", "allowed_in": "Raman", "gruneisen_parameter": 0.75, "slope_cm-1_per_GPa": 7.4, "kinetic_energy_and_motion": "O 60%, Si 40%; stretches Si–O"}, {"frequency_cm-1": 960, "symmetry": "Bu", "allowed_in": "infrared", "gruneisen_parameter": 0.28, "slope_cm-1_per_GPa": 2.8, "kinetic_energy_and_motion": "O 73%, Si 26%; stretches Si–O"}, {"frequency_cm-1": 962, "symmetry": "Bg", "allowed_in": "Raman", "gruneisen_parameter": 0.32, "slope_cm-1_per_GPa": 3.1, "kinetic_energy_and_motion": "O 73%, Si 27%; stretches Si–O"}, {"frequency_cm-1": 973, "symmetry": "Bg", "allowed_in": "Raman", "gruneisen_parameter": 0.62, "slope_cm-1_per_GPa": 6.2, "kinetic_energy_and_motion": "O 68%, Si 32%; stretches Si–O"}, {"frequency_cm-1": 974, "symmetry": "Bu", "allowed_in": "infrared", "gruneisen_parameter": 0.76, "slope_cm-1_per_GPa": 7.6, "kinetic_energy_and_motion": "O 61%, Si 39%; stretches Si–O"}, {"frequency_cm-1": 982, "symmetry": "Ag", "allowed_in": "Raman", "gruneisen_parameter": 0.51, "slope_cm-1_per_GPa": 5.2, "kinetic_energy_and_motion": "O 61%, Si 39%; stretches Si–O"}, {"frequency_cm-1": 988, "symmetry": "Au", "allowed_in": "infrared", "gruneisen_parameter": 0.57, "slope_cm-1_per_GPa": 5.8, "kinetic_energy_and_motion": "O 59%, Si 41%; stretches Si–O"}, {"frequency_cm-1": 996, "symmetry": "Au", "allowed_in": "infrared", "gruneisen_parameter": 0.57, "slope_cm-1_per_GPa": 5.8, "kinetic_energy_and_motion": "O 70%, Si 30%; stretches Si–O"}, {"frequency_cm-1": 1000, "symmetry": "Ag", "allowed_in": "Raman", "gruneisen_parameter": 0.57, "slope_cm-1_per_GPa": 5.9, "kinetic_energy_and_motion": "O 72%, Si 28%; stretches Si–O"}, {"frequency_cm-1": 1001, "symmetry": "Bu", "allowed_in": "infrared", "gruneisen_parameter": 0.55, "slope_cm-1_per_GPa": 5.7, "kinetic_energy_and_motion": "O 58%, Si 42%; stretches Si–O"}, {"frequency_cm-1": 1015, "symmetry": "Bg", "allowed_in": "Raman", "gruneisen_parameter": 0.59, "slope_cm-1_per_GPa": 6.2, "kinetic_energy_and_motion": "O 58%, Si 42%; stretches Si–O"}, {"frequency_cm-1": 1024, "symmetry": "Ag", "allowed_in": "Raman", "gruneisen_parameter": 0.57, "slope_cm-1_per_GPa": 6.1, "kinetic_energy_and_motion": "O 69%, Si 31%; stretches Si–O"}, {"frequency_cm-1": 1026, "symmetry": "Bu", "allowed_in": "infrared", "gruneisen_parameter": 0.57, "slope_cm-1_per_GPa": 6.0, "kinetic_energy_and_motion": "O 78%, Si 22%; stretches Si–O"}, {"frequency_cm-1": 1040, "symmetry": "Au", "allowed_in": "infrared", "gruneisen_parameter": 0.57, "slope_cm-1_per_GPa": 6.1, "kinetic_energy_and_motion": "O 69%, Si 31%; stretches Si–O"}, {"frequency_cm-1": 1090, "symmetry": "Bg", "allowed_in": "Raman", "gruneisen_parameter": 0.52, "slope_cm-1_per_GPa": 5.9, "kinetic_energy_and_motion": "O 69%, Si 31%; stretches Si–O"}], "bulk_modulus_GPa": 97, "percent_change_of_axes_for_1_percent_of_volume": {"a": 0.42, "b": 0.36, "c": 0.22}}, "structure": {"cell": {"a": 5.164, "b": 7.498, "c": 14.364, "beta": 90.23}, "sites": [["Na", "4e", 0.5009, 0.0392, 0.7886], ["Gd", "4e", 0.4855, 0.2291, 0.5428], ["Mg", "2a", 0, 0, 0], ["Si", "4e", 0.0241, 0.7402, 0.814], ["Si", "4e", 0.0373, 0.6291, 0.1148], ["O", "4e", 0.1398, 0.5409, 0.8466], ["O", "4e", 0.1383, 0.238, 0.9463], ["O", "4e", 0.1465, 0.7284, 0.2098], ["O", "4e", 0.1652, 0.6257, 0.3856], ["O", "4e", 0.2856, 0.2426, 0.6865], ["O", "4e", 0.2869, 0.5566, 0.0585], ["F", "4e", 0.3371, 0.5388, 0.5615]], "relaxed_in": "r²SCAN", "starting_structure": "a measured one from the Crystallography Open Database"}, "ground_state": {"method": "r²SCAN", "program": "dft", "energy_above_hull_meV_per_atom": 0, "magnetic_order": "antiferromagnetic", "kind_of_order_is_decided_in_this_method": false}, "notes_on_the_results": {"notes": ["A separate calculation of its harmonic spectrum, by frozen waves, found no imaginary mode at its own wavevectors.", "The remaining notes are on the crystal's structure and ground state.", "The magnetic order is undecided, since the lowest states are too close to rank with confidence."]}, "run_times": {"this_property": ["r²SCAN relaxation in a fixed cell, 9 runs (46 atoms, 72 k-points, spin-polarised): from 2.5 min (2 steps) to 12 min (5 steps) on 16 vCPUs, summing to 45 min.", "r²SCAN finite-difference Γ-point phonons with their ground state, 3 runs (46 atoms, 24 k-points, spin-polarised): 83 min to 2.1 h each on 16 vCPUs (Intel Xeon), summing to 5.1 h.", "Together these used 93 vCPU-hours."]}}